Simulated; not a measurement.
{"formula": "MnRh3Zn3", "space_group": "R-3m", "property": "magnetocrystalline anisotropy and orbital moments", "method": {"name": "r²SCAN with spin–orbit coupling, in the projected form, by second variation, summed by tetrahedra", "program": "dft", "known_error": "On 20 ferromagnetic metals in our tests, given their measured structures and orders, it had the measured easy direction for 16 and the anisotropy constant within a factor of two for 10, but another order can reverse its sign. r²SCAN has no unique form for spins that can tilt. On 60 random magnets with small cells, in the DFT code but with smearing, older PAW data and coarser k-meshes, the spin–orbit part in its multicollinear form, which we trust less, differed from the projected form's by a median of 21%, and had the other sign for 6. In the projected form, second variation came within 10% of self-consistent runs for 56 of the 58 of those that had both."}, "notes": ["The anisotropy field is 2K/M, the magnetic hardness is √(K/μ₀M²), and the bound on the energy product is for a coercivity as large as that field.", "The anisotropy is for 0 K, and includes the dipolar energy. We haven't tested the orbital moments against measurements.", "The remaining notes are on the crystal's structure and ground state.", "r²SCAN can give a metal moments that are too large, or that the real one lacks, and can choose the wrong order."], "structure": {"cell": {"a": 8.414, "c": 5.102}, "sites": [["Mn", "3a", 0, 0, 0], ["Rh", "9d", 0.5, 0, 0.5], ["Zn", "9e", 0.5, 0, 0]], "relaxed_in": "r²SCAN", "starting_structure": "a calculated one from the Alexandria database"}, "values": {"anisotropy_constant_MJ_per_m3": 0.64, "anisotropy_energy_meV_per_magnetic_atom": 0.42, "easy_axis": "c", "direction_is_clear_of_the_k_point_error": true, "anisotropy_field_T": 3.4, "magnetic_hardness_parameter": 1.87, "bound_on_the_energy_product_kJ_per_m3": 46, "spin_magnetisation_T": 0.48, "orbital_moments_μB": {"spins along c": {"Mn": 0.03, "Rh": -0.011}, "spins along a": {"Mn": 0.017, "Rh": -0.006}}}, "ground_state": {"method": "r²SCAN", "program": "dft", "energy_above_hull_meV_per_atom": 66, "magnetic_order": "ferromagnetic"}, "notes_on_the_results": {"notes": ["Spin–orbit coupling is added to the collinear state by second variation. In r²SCAN the spin moments within atomic spheres are Mn 3.95, Rh 0.07 μB.", "The easy axis is c. Spins at right angles to it, along a, cost 0.42 meV per magnetic atom more, so K = 0.64 MJ/m³, to within about 0.03 from the k-points and how they are summed.", "In meV per magnetic atom, the energy along a less that along c is made of +0.42 from spin–orbit coupling in second variation with smearing, +0.00 from removing the smearing and +0.00 from the dipolar fields between the atoms (without a sample's shape). Half the change in each element's spin–orbit energy is Mn +0.07, Rh +0.35, Zn +0.00. That splits what two elements cause together equally between them, and would add up to the first part if second order were exact.", "Orbital moments are means over a site's atoms, projected on orthogonalised (Löwdin) atomic orbitals, in second variation, and positive where parallel to the atom's spin.", "The dipolar part is summed over the spin density of the run without spin–orbit coupling. It leaves out each atom's field on itself, taking an atom to be all the points that lie nearest to it. With touching spheres as the atoms, it would be +0.01 meV per magnetic atom, in place of +0.00.", "In its projected form, r²SCAN sees the spin density only along the direction that is being tested, so a tilt of the spins away from that direction has no exchange field.", "The finest k-mesh has 4,096 points. The directions' energies are summed on it by tetrahedra, which have no smearing but converge more slowly with the k-mesh. The density, the spin and orbital moments and the elements' shares have a Gaussian smearing of 0.1 eV. The PAW data and the cutoff, of 528 eV, are the defaults of the DFT code."]}, "run_times": {"this_property": ["r²SCAN single point (7 atoms, 8×8×8 k-mesh, spin-polarised): 12 s on 4 vCPUs (Intel Xeon).", "NumPy and SciPy, dipolar sum over the spin density: 2 s on 4 vCPUs (Intel Xeon).", "r²SCAN single point with force-theorem magnetic anisotropy, continued from the converged state (7 atoms, 8×8×8 k-mesh, 16×16×16 k-mesh for the non-self-consistent bands, spin-polarised): 2.0 min on 4 vCPUs (Intel Xeon).", "Together these used 9.0 vCPU-minutes."]}}